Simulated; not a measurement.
{"formula": "Ca2Au3", "space_group": "Immm", "property": "electric field gradients and quadrupole couplings", "method": {"name": "r²SCAN", "program": "dft", "known_error": "These runs use's own PAW data, which differ from the ground state's."}, "notes": ["The gradients are for atoms at rest. Vzz is the tensor's principal value of largest size. A coupling is the size of eQVzz/h, for the isotope's tabulated quadrupole moment Q (Stone, IAEA, INDC(NDS)-0833, 2021). A site's number counts its element's sites in the structure's order.", "Spin–orbit coupling is left out, which can move the gradients at and beside Au. In our tests it moved some heavy elements' by next to nothing, and Bi's in Bi₂Se₃ by over half."], "caution": "Some of these results are doubtful; see the notes after them.", "structure": {"cell": {"a": 4.223, "b": 6.626, "c": 8.258}, "sites": [["Ca", "4i", 0, 0, 0.2842], ["Au", "2b", 0, 0.5, 0.5], ["Au", "4g", 0, 0.2905, 0]], "relaxed_in": "r²SCAN", "starting_structure": "a calculated one from the Alexandria database"}, "values": {"sites": {"Ca": {"Vzz_1e21_V_per_m2": -1.59, "asymmetry": 0.86, "isotope": "43Ca", "quadrupole_coupling_size_MHz": 1.57, "highest_NQR_line_MHz": 0.31}, "Au1": {"Vzz_1e21_V_per_m2": 30.1, "asymmetry": 0.41, "Vzz_axis": "along c", "isotope": "197Au", "quadrupole_coupling_size_MHz": 398, "highest_NQR_line_MHz": 205}, "Au2": {"Vzz_1e21_V_per_m2": 34.4, "asymmetry": 0.36, "Vzz_axis": "along c", "isotope": "197Au", "quadrupole_coupling_size_MHz": 455, "highest_NQR_line_MHz": 232}}}, "ground_state": {"method": "r²SCAN", "program": "dft", "energy_above_hull_meV_per_atom": 12, "magnetic_order": "none"}, "notes_on_the_results": {"notes": ["By Löwdin's projections in the DFT code, Au1's d orbitals hold 9.73 electrons, and dxy + dx²−y² − (dxz + dyz)/2 − dz² is −0.02, with z along the axis of Vzz; Au2's d orbitals hold 9.71 electrons, and dxy + dx²−y² − (dxz + dyz)/2 − dz² is +0.01, with z along the axis of Vzz. These counts move charge from anions to cations, so they compare only between sites with like neighbours, and to about 0.03 electron. A positive imbalance makes Vzz more positive, but uneven p orbitals, which aren't counted, often outweigh it.", "The gradient at Au1 and Au2 is less sure than the known error says. Those of linear gold(I) were 11 to 38% too small, and those of square-planar gold(III) up to 1.9 mm/s off, most of all where the measured one is near zero.", "At Ca, a coarser mesh of k-points may change the gradient by up to a quarter, or by 0.04 × 10²¹ V/m² where it is small.", "Where the asymmetry is near 1, Vzz's sign and axis say little."]}, "run_times": {"this_property": ["r²SCAN single point with electric field gradients (5 atoms, 3,600 k-points): 2.1 min on 4 vCPUs (Intel Xeon).", "r²SCAN single point with electric field gradients on a coarser k-mesh as a check (5 atoms, 1,728 k-points): 30 s on 4 vCPUs (Intel Xeon).", "r²SCAN single point (5 atoms, 768 k-points): 20 s on 4 vCPUs (AMD EPYC).", "Together these used 12 vCPU-minutes."]}}